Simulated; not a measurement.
{"formula": "Sc8Ni2Zn", "space_group": "C2/m", "property": "electric field gradients and quadrupole couplings", "method": {"name": "r²SCAN", "program": "our DFT code", "known_error": "In our tests on 74 crystals, none a known magnet or with a U, 83 quadrupole couplings lay typically 10% from the measured ones, but small ones can be far off, and in four salts with nearly degenerate d orbitals Fe's Mössbauer splittings were mostly 1.6 to 3 times too large."}, "notes": ["The gradients are for atoms at rest. Vzz is the tensor's principal value of largest size. A coupling is the size of eQVzz/h, for the isotope's tabulated quadrupole moment Q (Stone, IAEA, INDC(NDS)-0833, 2021). A site's number counts its element's sites in the structure's order.", "The gradient at Ni is less sure than the known error says. In our repeats of gradients over 0.3 × 10²¹ V/m² that passed our other checks, our DFT code's and VASP's sizes differed by over a quarter at 17 of 48 sites of Ni and 12 of 44 of Ir, against 4% of all others.", "The gradients are those of the magnetic state, whose order, uneven filling of the orbitals or slight distortion can give a site a gradient or an asymmetry that the structure's symmetry forbids. Where it makes a site's atoms differ, the largest is given. An NQR line leaves out the hyperfine field of that order, which would split it.", "The remaining notes are on the crystal's structure and ground state.", "r²SCAN can give a metal moments that are too large, or that the real one lacks, and can choose the wrong order."], "caution": "Some of these results are doubtful; see the notes after them.", "values": {"sites": {"Sc1": {"Vzz_1e21_V_per_m2": -0.77, "asymmetry": 0.32, "Vzz_axis": "at 43° to its shortest bond (to Ni)", "isotope": "45Sc", "quadrupole_coupling_size_MHz": 4.12, "highest_NQR_line_MHz": 0.873}, "Sc2": {"Vzz_1e21_V_per_m2": 1.1, "asymmetry": 0.03, "Vzz_axis": "at 70° to its shortest bond (to Ni)", "isotope": "45Sc", "quadrupole_coupling_size_MHz": 5.85, "highest_NQR_line_MHz": 1.25}, "Sc3": {"Vzz_1e21_V_per_m2": 3.89, "asymmetry": 0.08, "Vzz_axis": "at 78° to its shortest bond (to Ni)", "isotope": "45Sc", "quadrupole_coupling_size_MHz": 20.7, "highest_NQR_line_MHz": 4.43}, "Sc4": {"Vzz_1e21_V_per_m2": 1.34, "asymmetry": 0.81, "Vzz_axis": "at 40° to its shortest bond (to Sc)", "isotope": "45Sc", "quadrupole_coupling_size_MHz": 7.12, "highest_NQR_line_MHz": 1.42}, "Ni": {"Vzz_1e21_V_per_m2": -4.02, "asymmetry": 1.0, "isotope": "61Ni", "quadrupole_coupling_size_MHz": 15.8, "highest_NQR_line_MHz": 9.1}, "Zn": {"Vzz_1e21_V_per_m2": 4.09, "asymmetry": 0.26, "isotope": "67Zn", "quadrupole_coupling_size_MHz": 12.1, "highest_NQR_line_MHz": 3.57}}}, "structure": {"cell": {"a": 16.4, "b": 3.313, "c": 8.579, "beta": 100.75}, "sites": [["Sc", "4i", 0.159, 0, 0.5078], ["Sc", "4i", 0.1769, 0, 0.8879], ["Sc", "4i", 0.3652, 0, 0.8217], ["Sc", "4i", 0.4729, 0, 0.3092], ["Ni", "4i", 0.258, 0, 0.2769], ["Zn", "2a", 0, 0, 0]], "relaxed_in": "r²SCAN", "starting_structure": "a calculated one from the Alexandria database"}, "ground_state": {"method": "r²SCAN", "program": "our DFT code", "energy_above_hull_meV_per_atom": 87, "magnetic_order": "antiferromagnetic"}, "notes_on_the_results": {"notes": ["At Ni and Zn, a coarser mesh of k-points may change the gradient by up to a quarter, or by 0.04 × 10²¹ V/m² where it is small.", "Where the asymmetry is near 1, Vzz's sign and axis say little."]}, "run_times": {"this_property": ["Our DFT code, r²SCAN single point with electric field gradients, 2 runs (22 atoms, spin-polarised): 2.0 min (225 k-points) and 3.5 min (480 k-points) on 16 vCPUs (AMD EPYC)."]}}